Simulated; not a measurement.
{"formula": "La4GaSi3", "space_group": "Pmm2", "property": "magnetic ground state among collinear orders", "method": {"name": "r²SCAN", "program": "dft", "known_error": "On metals with no moment on V to Ni or in an f shell in our tests, it told rightly whether a magnet has a net moment or is an antiferromagnet in 4 of 7, gave moments to 7 of 18 that have no magnetic order, and made weak magnets' moments several times too large. Its competing phases and elements may have used one too. Put on one zero, their energies agreed within 0.13 meV per atom in nine of ten, but about one magnetic run in fifty ended in another state."}, "notes": ["The moments are spins alone, and a site's is that within a sphere whose radius is about 0.4 of its atom's shortest bond.", "A label such as La1 counts that element's sites, in the structure's order.", "r²SCAN can give a metal moments that are too large, or that the real one lacks, and can choose the wrong order."], "caution": "Some of these results are doubtful; see the notes after them.", "structure": {"cell": {"a": 4.069, "b": 4.561, "c": 11.434}, "sites": [["La", "1a", 0, 0, 0], ["La", "1b", 0, 0.5, 0.4965], ["La", "1c", 0.5, 0, 0.2823], ["La", "1d", 0.5, 0.5, 0.7838], ["Ga", "1a", 0, 0, 0.7064], ["Si", "1b", 0, 0.5, 0.2058], ["Si", "1c", 0.5, 0, 0.5721], ["Si", "1d", 0.5, 0.5, 0.0761]], "relaxed_in": "r²SCAN", "starting_structure": "a calculated one from the Materials Project"}, "values": {"magnetic_order": "antiferromagnetic", "kind_of_order_is_decided_in_this_method": true, "net_moment_μB_per_formula_unit": 0.0, "site_moments_μB": {"La1": [0.17, -0.17], "La2": [0.18, -0.18], "La3": [0.18, -0.18], "La4": [0.18, -0.18]}, "list_of_orders": [{"order": "the ground state's order (spins opposed in all of the La1–La3 pairs at 3.82 Å and none of the La2–La4 pairs at 3.86 Å)", "energy_meV_per_magnetic_atom": -1.0}, {"order": "spins opposed in all of the La1–La3 pairs at 3.82 Å and all of the La2–La4 pairs at 3.86 Å (0.2 μB on only 3/4 of the La)", "energy_meV_per_magnetic_atom": 0}, {"order": "another order (0.2 μB on only half of the La)", "energy_meV_per_magnetic_atom": 4.3}]}, "ground_state": {"method": "r²SCAN", "program": "dft", "energy_above_hull_meV_per_atom": 3}, "notes_on_the_results": {"notes": ["By their coarse meshes of k-points, the list's energies can be several meV off.", "Spins are opposed in all of the La1–La3 pairs at 3.82 Å and in none of the La2–La4 pairs at 3.86 Å.", "This is the lowest state found from 16 collinear starts. The list's distances and energies, per La, are from rougher runs with fewer k-points, on the structure relaxed from parallel spins. With the full k-points, and relaxed only where that promised a gain, this state lies 0.2 meV per La below the state that parallel spins led to. Relaxing this order promised next to no gain, so its structure is the one to which the parallel start relaxed. Some spins of a parallel start turned over by themselves, so there is no relaxed parallel state to compare with. The list leaves out further states, from +5.6 up."]}}